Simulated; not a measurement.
{"formula": "CeEuB8", "space_group": "Cmmm", "property": "Mössbauer parameters", "of": {"nucleus": "151Eu"}, "method": {"name": "r²SCAN", "program": "dft", "known_error": "In our tests its isomer shifts missed 26 measured ones by 1.3 mm/s on average, of a range of 14."}, "notes": ["The parameters are for atoms at rest. Velocities are for the γ ray of 21.54 keV. The coupling is eQVzz, for the ground level's tabulated quadrupole moment Q of +903 mb (Stone, IAEA, INDC(NDS)-0833, 2021).", "The isomer shift is against EuF₃, from the density at the nucleus by a straight line that is fitted to the measured shifts of 26 sites. It spreads the shifts of Eu(II) about half as widely again as they are measured. For Eu(III) it has held only in oxides and a fluoride. Beside Cl and Br, r²SCAN left that ion partly divalent, and its shift 4 mm/s too low. We haven't compared this nucleus's calculated couplings with measured ones.", "Spin–orbit coupling is left out, which can move the gradients at and beside Ce and Eu. In our tests it moved some heavy elements' by next to nothing, and Bi's in Bi₂Se₃ by over half.", "The gradients are those of the magnetic state, whose order, uneven filling of the orbitals or slight distortion can give a site a gradient or an asymmetry that the structure's symmetry forbids.", "In a metal, Eu that is really trivalent or of intermediate valence can come out too nearly divalent, with a shift that is several mm/s too low.", "The remaining notes are on the crystal's structure and ground state.", "r²SCAN leaves the 4f electron of trivalent Ce at the Fermi level, which can make an insulator a metal. A partly filled 4f shell has several states in r²SCAN, and a calculation can end in one that is up to 0.1 eV per atom above the lowest. r²SCAN puts Eu's filled 4f levels too high, which narrows the gap of a compound of divalent Eu or closes it, and its volume can be 5% too small. It also binds trivalent Eu too weakly, by about 0.6 eV for each Eu atom beyond its usual error, in our test against measurement.", "r²SCAN can choose the wrong magnetic order in a metal."], "values": {"sites": {"Eu": {"isomer_shift_mm_per_s": -6.4, "quadrupole_coupling_mm_per_s": 8.41, "Vzz_1e21_V_per_m2": 6.69, "asymmetry": 0.6, "Vzz_axis": "along b"}}}, "structure": {"cell": {"a": 10.163, "b": 10.173, "c": 4.086}, "sites": [["Ce", "4g", 0.1859, 0, 0], ["Eu", "4i", 0, 0.3154, 0], ["B", "4h", 0.4109, 0, 0.5], ["B", "4j", 0, 0.0872, 0.5], ["B", "8m", 0.25, 0.25, 0.2032], ["B", "8q", 0.1437, 0.1814, 0.5], ["B", "8q", 0.1819, 0.3571, 0.5]], "relaxed_in": "r²SCAN", "starting_structure": "a guess, made by putting other elements into another crystal's structure, and relaxing or resizing it with learned potentials"}, "ground_state": {"method": "r²SCAN", "program": "dft", "energy_above_hull_meV_per_atom": 0, "magnetic_order": "antiferromagnetic"}, "notes_on_the_results": {"notes": ["No hyperfine field is given, since in our tests at Eu and Gd its contact part was 3 to 8 times the whole measured field."]}, "run_times": {"this_property": ["r²SCAN single point with electric field gradients, 2 runs (20 atoms, spin-polarised): 2.0 min (400 k-points) and 2.1 min (900 k-points) on 16 vCPUs."]}}